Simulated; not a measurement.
{"formula": "BaO", "space_group": "Fm-3m", "property": "the optical frequencies, with the atoms that move in each", "method": {"name": "lattice dynamics at Γ, starting from the crystal as relaxed in RPBE", "program": "our DFT code", "run_in": "RPBE", "as_run": ["Our DFT code calculated the vibrations at Γ by perturbation theory in RPBE, for the relaxed crystal."], "in_general": "The harmonic frequencies at the zone centre of the primitive cell are calculated in the ground state's own method and magnetic order, for a metal or an insulator. They leave out the longitudinal shift, anharmonicity and the rest of the zone, so they can't show that a crystal is stable. Against 15 or more crystals' measurements, r²SCAN's and HSE06's highest frequency was typically 2 or 3% off, more if soft. Our DFT code gives the force constants, or VASP the forces on displaced atoms, from which our own scripts take them. The scripts impose the crystal's symmetry and the acoustic sum rule, and find the modes."}, "notes": ["Our DFT code calculated the vibrations at Γ by perturbation theory in RPBE, for the relaxed crystal."], "structure": {"cell": {"a": 5.641}, "sites": [["Ba", "4a", 0, 0, 0], ["O", "4b", 0.5, 0.5, 0.5]], "relaxed_in": "RPBE", "starting_structure": "a measured one from the Crystallography Open Database"}, "values": {"lowest_optical_vibration_at_Γ_in_cm⁻¹": 48, "highest_vibration_at_Γ_without_the_longitudinal_shift_in_cm⁻¹": 48}, "notes_on_the_results": {"notes": ["Optical vibrations at Γ in cm⁻¹: 48 (×3). Its kinetic energy is 90% O and 10% Ba. In a polar crystal these are the transverse frequencies.", "Each element's frequency in cm⁻¹, if one of its atoms moved in every primitive cell, all in step, with the other atoms held, as a root mean square over sites and directions: Ba 16 and O 46. That leaves out the forces between an atom and its own copies, the nearest 4.0 Å away, so an atom that moved alone could be far faster. The root mean square of all the frequencies at Γ, with the three acoustic ones as zero, is 34 cm⁻¹."]}, "run_times": {"this_calculation": ["Our DFT code, RPBE DFPT Γ-point phonons with their ground state (2 atoms, 7×7×7 k-mesh): 2 s on 4 vCPUs (Intel Xeon)."]}}